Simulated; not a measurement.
{"formula": "Cs2MnAuBr6", "space_group": "I4/mmm", "property": "Bader charges", "method": {"name": "r²SCAN+U+rVV10 (U = 1.7 eV on Mn), with Bader's analysis of the density", "program": "our DFT code", "known_error": "In our tests on over 100 crystals, our DFT code's and VASP's mean charges of an element differed by 0.01 e in the median, and by about 0.3 e at most, in perchlorates, where our DFT code's match a calculation with all the electrons."}, "notes": ["Sites are numbered by element in the order of the structure's list, and are given only where an element's atoms differ by 0.05 e or more.", "A Bader charge is not an oxidation state: in a salt it's usually smaller, and in an alloy it also counts how the atoms share the space.", "Our own script averages the atoms' charges, and gives any maximum of the density on a bond between two like atoms of a non-metal or metalloid to those atoms.", "The values leave out spin–orbit coupling.", "The remaining notes are on the crystal's structure and ground state.", "In our tests on five chlorides and bromides, the gap in r²SCAN with a U was up to 1.5 eV too narrow.", "r²SCAN+U+rVV10 can choose the wrong magnetic order, or give one to a crystal that really has none."], "caution": "The crystal's structure or ground state is in some doubt; see the notes after the results.", "structure": {"cell": {"a": 7.519, "c": 11.29}, "sites": [["Cs", "4d", 0, 0.5, 0.25], ["Mn", "2a", 0, 0, 0], ["Au", "2b", 0, 0, 0.5], ["Br", "4e", 0, 0, 0.2219], ["Br", "8h", 0.2563, 0.2563, 0]], "relaxed_in": "r²SCAN+U+rVV10 (U = 1.7 eV on Mn)", "starting_structure": "a calculated one from the Alexandria database"}, "values": {"mean_charges_e": {"Cs": 0.86, "Mn": 1.33, "Au": 0.47, "Br": -0.59}, "charges_of_unlike_sites_e": {"Br1": -0.66, "Br2": -0.55}, "mean_basin_volumes_Å3": {"Cs": 37.9, "Mn": 12.0, "Au": 21.1, "Br": 35.0}}, "ground_state": {"method": "r²SCAN+U+rVV10", "program": "our DFT code", "energy_above_hull_meV_per_atom": 63, "magnetic_order": "ferrimagnetic"}, "notes_on_the_results": {"notes": ["The remaining notes are on the crystal's structure and ground state.", "The crystal's relaxation moved far from the starting structure."]}, "run_times": {"this_property": ["Our DFT code, r²SCAN+U+rVV10 single point with Bader charges (40 atoms, 96 k-points, spin-polarised): 4.2 min on 16 vCPUs (AMD EPYC)."]}}